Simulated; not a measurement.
{"formula": "Li2CePrO2Te2", "space_group": "P4mm", "property": "magnetic ground state among collinear orders", "method": {"name": "r²SCAN", "program": "our DFT code", "known_error": "On compounds of Ce, Yb and the actinides in our tests, it told rightly whether a magnet has a net moment or is an antiferromagnet in 29 of 41, and gave moments to 30 of 43 that have no magnetic order. Its competing phases and elements may have used any of our builds. Put on one zero, their energies agreed within 0.13 meV per atom in nine of ten, but about one magnetic run in fifty ended in another state."}, "notes": ["The moments are spins alone, and a site's is that within a sphere whose radius is about 0.4 of its atom's shortest bond.", "Pr is calculated as trivalent, with its 4f electrons held in the core, so their moment and levels are left out. Its PAW file is pslibrary's, regenerated with an added f projector that was set by agreement with VASP.", "The ground state leaves out spin–orbit coupling, which may narrow its gap.", "The moment on Ce is the spin alone, without the orbital moment, which opposes the spin and is usually larger."], "caution": "Some of these results are doubtful; see the notes after them.", "values": {"magnetic_order_without_the_4f_moments_of_Pr": "antiferromagnetic", "kind_of_order_is_decided_in_this_method": false, "net_moment_without_the_4f_moments_of_Pr_μB_per_formula_unit": 0.0, "site_moments_without_the_4f_moments_of_Pr_μB": {"Ce": [0.94, -0.94]}, "list_of_orders": [{"order": "the ground state's order (spins opposed in 3/4 of the Ce–Ce pairs at 4.19 Å and none at 9.68 Å)", "energy_meV_per_magnetic_atom": -90}, {"order": "parallel spins", "energy_meV_per_magnetic_atom": 0}, {"order": "spins opposed in none of the Ce–Ce pairs at 4.19 Å and all at 9.68 Å", "energy_meV_per_magnetic_atom": 0.2}, {"order": "spins opposed in half of the Ce–Ce pairs at 4.19 Å and all at 9.68 Å", "energy_meV_per_magnetic_atom": 2.4}, {"order": "spins opposed in all of the Ce–Ce pairs at 4.19 Å and all at 9.68 Å", "energy_meV_per_magnetic_atom": 3.9}]}, "structure": {"cell": {"a": 4.197, "c": 9.65}, "sites": [["Li", "2c", 0.5, 0, 0], ["Ce", "1a", 0, 0, 0.3819], ["Pr", "1b", 0.5, 0.5, 0.6173], ["O", "2c", 0.5, 0, 0.4976], ["Te", "1a", 0, 0, 0.8146], ["Te", "1b", 0.5, 0.5, 0.1812]], "relaxed_in": "r²SCAN", "starting_structure": "a calculated one from the Open Quantum Materials Database"}, "ground_state": {"method": "r²SCAN", "program": "our DFT code", "energy_above_hull_meV_per_atom": 8}, "notes_on_the_results": {"notes": ["By their coarse meshes of k-points, the list's energies can be several meV off.", "r²SCAN leaves the 4f electron of trivalent Ce at the Fermi level, which can make an insulator a metal. A partly filled 4f shell has several states in r²SCAN, and a calculation can end in one that is up to 0.1 eV per atom above the lowest. Pr's filled 4f level can really lie above the anions' bands, and narrow the gap greatly.", "The magnetic order is undecided, since the states that were compared may fill their orbitals differently. The values are for the one that ends lowest. Spins are opposed in 3/4 of the Ce–Ce pairs at 4.20 Å and in half at 5.94 Å. The spins form (210) layers 1.9 Å apart, two up and two down.", "This is the lowest state found from eight collinear starts. The list's distances and energies, per Ce, are from rougher runs with fewer k-points, on the structure relaxed from parallel spins. With the two compared states relaxed and with the full k-points, this state lies 93 meV per Ce below parallel spins. The list leaves out further states, from +2.5 up.", "In our runs on such 4f spins, the parallel order and the best opposed one mostly lie within a few meV, so a difference this large probably comes from another filling of the 4f orbitals. So the order is in doubt.", "A further run with spin–orbit coupling gave no result, since in it the electrons did not reach self-consistency.", "Beside the open 4f shell of trivalent Ce, the gap in r²SCAN usually opens at the 4f levels, and one of this size was typically a third of HSE06's in our tests."]}}